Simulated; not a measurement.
{"formula": "BAsO3", "space_group": "P2_1/c", "property": "band gap", "method": {"name": "HSE06, without phonons or spin–orbit coupling, but for the values that name the coupling", "program": "dft"}, "notes": ["HSE06's band edges were sought on its k-mesh, at points where the ground state's bands lie at or near their edges, and where its own levels pointed to a narrower gap. So a place that symmetry doesn't fix is usually taken from those bands, and is only rough.", "Coordinates of k are in the reciprocal axes of the conventional cell."], "structure": {"cell": {"a": 6.453, "b": 4.891, "c": 8.257, "beta": 106.56}, "sites": [["B", "4e", 0.2085, 0.2431, 0.1276], ["As", "4e", 0.234, 0.6528, 0.3826], ["O", "4e", 0.0536, 0.0861, 0.1684], ["O", "4e", 0.2723, 0.4954, 0.1972], ["O", "4e", 0.31, 0.151, 0.0133]], "relaxed_in": "r²SCAN+rVV10", "starting_structure": "a calculated one from the Open Quantum Materials Database"}, "values": {"band_gap_eV": 5.57, "gap_type": "indirect", "valence_top_at": "near k = (0.5, 0.28, 0)", "conduction_bottom_at": "zone-boundary point k = (0.5, 0, 0)", "least_direct_gap_eV": 5.62, "least_direct_gap_at": "zone-boundary point k = (0.5, 0, 0)", "band_gap_with_spin_orbit_eV": 5.57}, "ground_state": {"method": "r²SCAN+rVV10", "program": "dft", "energy_above_hull_meV_per_atom": 44, "band_gap_eV": 4.61, "magnetic_order": "none"}, "notes_on_the_results": {"notes": ["Spin–orbit coupling doesn't change the gap in r²SCAN on this structure, and so is taken not to change HSE06's."], "on_the_method": {"known_error": "In our tests on crystals other than halides to which it gave 4 to 6 eV, HSE06 missed 14 measured band gaps by 0.4 eV on average, nearly always too narrow, and 28 edges of absorption by as much, either way."}}, "run_times": {"this_property": ["HSE06 single point with band energies (20 atoms, 24 k-points, bands at 5 k-points): 21 s on 16 vCPUs (AMD EPYC).", "r²SCAN single point (20 atoms, 36 k-points): 10 s on 4 vCPUs (AMD EPYC).", "r²SCAN single point (20 atoms, 150 k-points): 9 s on 16 vCPUs (AMD EPYC).", "r²SCAN single point with band energies (20 atoms, 36 k-points, bands at 102 k-points): 12 s on 16 vCPUs (AMD EPYC).", "r²SCAN single point with band energies, 2 runs (20 atoms, 36 k-points): 16 s (bands at 29 k-points) and 18 s (bands at 26 k-points) on 4 vCPUs (AMD EPYC).", "r²SCAN+SOC single point with band energies (20 atoms, 36 k-points, with a search for the band edges over many further k-points): 13 s on 16 vCPUs (AMD EPYC).", "Together these used 18 vCPU-minutes.", "Of these, the runs added for a study of the band edges with spin–orbit coupling (methods run: r²SCAN, r²SCAN+SOC) used 12 vCPU-minutes.", "A calculation may also rest on runs that weren't added for it."]}}